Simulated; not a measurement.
{"formula": "CsBiCdBr6", "space_group": "P312", "property": "refractive index and optical absorption", "method": {"name": "r²SCAN+rVV10 by independent particles, moved to HSE06's gap, without excitons, local fields, phonons or spin–orbit coupling", "program": "dft", "known_error": "In our tests on 54 crystals with direct gaps over 1.2 eV, it missed the refractive index measured below the gap by 3% on average, while Abbe numbers were about a quarter too high, and absorption near the edge was often only half the measured."}, "notes": ["If p, d or f levels of Bi form a band edge, spin–orbit coupling mixes them, which can shrink the spread between polarisations.", "The onsets share the error of HSE06's gap. In our tests on 56 compounds of Tl, Pb or Bi, HSE06 without spin–orbit coupling missed the measured gap by 0.5 eV on average, and was usually too wide.", "Coordinates of k are in the reciprocal axes of the conventional cell.", "The remaining notes are on the crystal's structure and ground state.", "Without spin–orbit coupling, the gap in r²SCAN+rVV10 of a compound of Pb, Bi or Po can be far wider than the real one, as it is in PbTe and Bi₂Te₃.", "With spin–orbit coupling a gap in r²SCAN+rVV10 is usually too narrow, so it needn't be nearer the real one than the gap without."], "caution": "Some of these results are doubtful; see the notes after them.", "structure": {"cell": {"a": 7.261, "c": 7.94}, "sites": [["Cs", "1a", 0, 0, 0], ["Bi", "1d", "1/3", "2/3", 0.5], ["Cd", "1f", "2/3", "1/3", 0.5], ["Br", "6l", 0.3758, 0.0096, 0.7069]], "relaxed_in": "r²SCAN+rVV10", "starting_structure": "a calculated one from the Alexandria database"}, "values": {"refractive_index_at_long_wavelengths": 1.91, "electronic_permittivity": 3.66, "refractive_index_at_589_nm": 1.99, "refractive_index_at_589_nm_by_polarisation": {"across c": 2.0, "along c": 1.97}, "birefringence_at_long_wavelengths": 0.023, "birefringence_at_589_nm": 0.031, "abbe_number": 17, "onset_of_direct_absorption_at_1_per_μm_eV": 4.42, "onset_above_band_gap_eV": 0.02, "onset_of_direct_absorption_at_10_per_μm_eV": 4.52, "direct_absorption_at_589_nm_per_μm": 0, "efficiency_of_an_ideal_solar_cell_0.5_μm_thick_by_direct_absorption_percent": 0.0}, "ground_state": {"method": "r²SCAN+rVV10", "program": "dft", "energy_above_hull_meV_per_atom": 46, "magnetic_order": "none"}, "notes_on_the_results": {"notes": ["Every transition is moved up by 0.50 eV, which makes the least direct gap 4.42 eV, as in HSE06. That is also its band gap, to within 0.02 eV.", "The transition across r²SCAN+rVV10's least direct gap, at a point near k = (0.33, 0.33, 0.25), is allowed: its Kane energy 2|p|²/m is 1.30 eV, as a mean over polarisations (2.0 across c and 0.00 along c).", "Some polarisation reaches 1 per μm at 4.42 eV, and at 4.50 eV all of them do, a spread of 0.08 eV. By axis, it is first reached at 4.42 eV across c and 4.50 eV along c.", "Up to 11 eV, the mean ε₂, smoothed by 0.1 eV, has peaks of 7.8 at 4.9 eV, 7.6 at 5.8 eV, 3.1 at 9.0 eV and 3.3 at 10.5 eV.", "Spin–orbit coupling, which is left out, narrows the least direct gap by 1.16 eV, and may move the onsets by as much."]}, "run_times": {"this_property": ["HSE06 single point with band energies (9 atoms, 3×3×3 k-mesh, bands at 5 k-points): 17 s on 16 vCPUs (AMD EPYC).", "r²SCAN+rVV10 single point with independent-particle optics (9 atoms, 4×4×4 k-mesh, 104 bands, k·p interpolation between the k-points): 2.6 min on 4 vCPUs (Intel Xeon).", "r²SCAN+rVV10 single point with independent-particle optics (9 atoms, 4×4×4 k-mesh, 1 k-point for the optics, 28 empty bands): 94 s on 4 vCPUs (Intel Xeon).", "Together these used 21 vCPU-minutes."]}}